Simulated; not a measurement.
{"formula": "MnPoI6", "space_group": "P-31m", "property": "band gap", "method": {"name": "HSE06, without phonons or spin–orbit coupling, but for the values that name the coupling", "program": "our DFT code", "known_error": "In our tests on 44 magnetic insulators of 3d metals, HSE06 missed the measured gap, mostly an edge of absorption, by 0.7 eV on average, and was usually too wide."}, "notes": ["Whether the gap is direct is judged in the zone of the magnetic cell, which is twice as large as the crystal's primitive cell and folds its bands.", "That is with the moments along c, and is only an estimate, since a magnet's band edges may be other states in the two methods.", "The remaining notes are on the crystal's structure and ground state.", "Nearly all the compounds of Po from which the hull is built are copies of like elements' compounds, so a missing competing phase is likelier than usual.", "r²SCAN+U+rVV10 can choose the wrong magnetic order, or give one to a crystal that really has none."], "caution": "The crystal's structure or ground state is in some doubt; see the notes after the results.", "structure": {"cell": {"a": 7.235, "c": 7.203}, "sites": [["Mn", "1a", 0, 0, 0], ["Po", "1b", 0, 0, 0.5], ["I", "6k", 0.3267, 0, 0.242]], "relaxed_in": "r²SCAN+U+rVV10 (U = 1.7 eV on Mn)", "starting_structure": "a guess, made by putting other elements into another crystal's structure, with its cell estimated from like compounds, by learned potentials and a fit to DFT's volumes"}, "values": {"band_gap_eV": 2.38, "gap_type": "indirect, but nearly direct", "least_direct_gap_eV": 2.4, "band_gap_with_spin_orbit_eV": 1.14, "sizes_of_the_largest_moments_within_atomic_spheres_μB": {"Mn": 4.63}}, "ground_state": {"method": "r²SCAN+U+rVV10", "program": "our DFT code", "energy_above_hull_meV_per_atom": 34, "band_gap_eV": 1.86, "band_gap_with_spin_orbit_eV": 0.62, "magnetic_order": "antiferromagnetic"}, "repeats": [{"of": "a hybrid functional", "report": ["VASP repeated HSE06 on the ground state's structure, at the same band edges, and found a gap of 2.38 eV. It ran on a coarse k-mesh. Its gap is corrected by the change in our DFT code's from that mesh to a finer one, which is −0.01 eV and is included in that figure.", "Moments in HSE06: Mn 4.62 (4.63 before) μB, with a net moment of 0.00 μB per formula unit."], "run_times": {"this_calculation": ["Our DFT code, HSE06 single point with band energies (16 atoms, 3 k-points, bands at 3 k-points, spin-polarised): 2.3 min on 16 vCPUs (Intel Xeon)."]}}], "notes_on_the_results": {"notes": ["The gap with spin–orbit coupling is HSE06's, less the 1.24 eV that the coupling takes from the gap in r²SCAN+U+rVV10 on this structure.", "The remaining notes are on the crystal's structure and ground state.", "The crystal's relaxation began in space group C2/m with 8 atoms in the primitive cell, and ended within 0.03 Å of the higher symmetry of space group P-31m.", "The spins lie 7.2 Å or more apart and hardly couple, so they would be paramagnetic at all but the lowest temperatures.", "The ground state's band edges weren't searched for again with spin–orbit coupling, so its gap with that may be too wide."]}, "run_times": {"this_property": ["Our DFT code, HSE06 single point with band energies (16 atoms, 12 k-points, bands at 6 k-points, spin-polarised): 2.6 min on 32 vCPUs (Intel Xeon)."]}}